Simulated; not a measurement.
{"formula": "TeSO4", "space_group": "C2/c", "property": "band gap under pressure", "method": {"name": "r²SCAN+rVV10, from cells of slightly less and more volume with the shape and atoms relaxed, at 0 K", "program": "our DFT code", "known_error": "In our tests of r²SCAN on nine mostly stiff crystals without moments, the gap's dE/d ln V was on average 1.0 eV from the measured one and its dE/dP 7 meV per GPa, though a soft crystal's error per GPa can be many times that."}, "notes": ["Its molecules, chains or layers are only weakly bound to one another, so the modulus, and any slope per GPa, is rough.", "The slopes leave out spin–orbit coupling, which can change them.", "The remaining notes are on the crystal's structure and ground state.", "The gap in r²SCAN+rVV10 is typically 20 to 30% too narrow, by our tests."], "caution": "Some of these results are doubtful; see the notes after them.", "structure": {"cell": {"a": 7.769, "b": 12.045, "c": 5.235, "beta": 113.85}, "sites": [["Te", "4e", 0, 0.0704, 0.25], ["S", "4e", 0, 0.3994, 0.25], ["O", "8f", 0.091, 0.3349, 0.5028], ["O", "8f", 0.1564, 0.0345, 0.6704]], "relaxed_in": "r²SCAN+rVV10", "starting_structure": "a calculated one from the Alexandria database"}, "values": {"gap_slope_with_pressure_meV_per_GPa": 10.8, "gap_slope_with_log_volume_eV": -0.12, "least_direct_gap_slope_with_log_volume_eV": -0.4, "hydrostatic_bulk_modulus_GPa": 11.5}, "ground_state": {"method": "r²SCAN+rVV10", "program": "our DFT code", "energy_above_hull_meV_per_atom": 163, "band_gap_eV": 2.71, "band_gap_with_spin_orbit_eV": 2.71, "magnetic_order": "none"}, "repeats": [{"of": "a calculation under pressure", "report": ["This is VASP's calculation of the response to pressure, in r²SCAN+rVV10, after the crystal was relaxed again.", "Under pressure: with 2% less and more volume (steps of 0.02 in ln V), and the shape and atoms relaxed, the pressure changes by +0.24 and −0.21 GPa, which is a bulk modulus of 11.3 GPa.", "The r²SCAN+rVV10 gap changes by +4 meV when squeezed and by −3 meV when stretched, so dE/d ln V is −0.19 eV and dE/dP is 16.4 meV per GPa.", "The least direct gap changes by +9 meV when squeezed and by −10 meV when stretched, so its dE/d ln V is −0.48 eV and its dE/dP is 42.5 meV per GPa.", "To allow for noise, this repeat takes a kink 1.5 times as large as a first run would. It may leave a strained cell's shape less fully relaxed, and doesn't refine its search for the band edges."], "run_times": {"this_calculation": ["The learned potential PET-OMat, finite-difference Hessian to precondition DFT's relaxation, 4 runs (12 atoms): 12 to 16 s each on 4 vCPUs (AMD EPYC), summing to 52 s."]}}], "notes_on_the_results": {"notes": ["With 2% less and more volume (steps of 0.02 in ln V), and the shape and atoms relaxed, the pressure changes by +0.25 and −0.21 GPa, which is a bulk modulus of 11.5 GPa. Each 1% of volume changes a by 0.31%, b by 0.60% and c by 0.08%, and the angles too.", "The r²SCAN+rVV10 gap changes by +3 meV when squeezed and by −2 meV when stretched, so dE/d ln V is −0.12 eV and dE/dP is 10.8 meV per GPa.", "The least direct gap changes by +7 meV when squeezed and by −9 meV when stretched, so its dE/d ln V is −0.40 eV and its dE/dP is 35.1 meV per GPa.", "Its elastic constants didn't settle whether the structure is mechanically stable, and these results are for it with its symmetry kept.", "A slope of under 1 eV in the volume is within the method's error, so even its sign is unsure.", "The remaining notes are on the crystal's structure and ground state.", "Another structure of this formula, one built by analogy with a form of TeSeO₄, in space group Ima2, whose strongest bonds, judged by their lengths, form a three-dimensional network, lies 72 meV per atom below the crystal."]}, "run_times": {"this_property": ["Our DFT code, r²SCAN+rVV10 relaxation in a fixed cell, 9 runs (12 atoms, 200 k-points): from 11 s (1 step) to 21 s (7 steps) on 16 vCPUs (AMD EPYC), summing to 2.3 min.", "Our DFT code, r²SCAN+rVV10 single point with band energies, 3 runs (12 atoms, 45 k-points): from 6 s (bands at 50 k-points) to 7 s (bands at 48 k-points) on 16 vCPUs, summing to 19 s.", "Together these used 42 vCPU-minutes."]}}